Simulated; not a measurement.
{"material": "amorphous Zr₀.₉Dy₀.₁O₁.₉₅ on 4H-SiC", "family": "amorphous insulators on GaN and silicon carbide", "design": {"channel": "4H-SiC", "host": "Zr", "guest": "Dy", "share": 0.1, "nitrogen": 0}, "what": "one periodic stack of amorphous Zr₀.₉Dy₀.₁O₁.₉₅ and 4H-SiC(0001), with two interfaces", "formula": "Dy4Zr31C120H24O80Si120", "method": "Quenched from the melt with the learned potential PET-MAD, and partly relaxed in r²SCAN (our DFT code) with the channel's inner planes held. The barriers use this stack's line-up, HSE06 edges for the channel, and dielectric-dependent PBE0 edges for the vibrating glass. The channel is two mirrored halves, whose backs are capped with hydrogen and face each other across a gap.", "check_against_measurements": {"summary": "Barriers for holes were compared with 18 photoemission values from three groups, mostly of simple oxides on GaN. A change of insulator within one group's values was 0.63 eV off, against 1.03 eV for predicting no change, but among the metal oxides alone it was hardly better than predicting no change. Barriers for electrons failed the same check (1.6 eV off, no better than no change), and oxynitrides, the interface's own dipole and the other properties are unchecked.", "properties": {"barrier for holes": {"bar": "missed, with an error in a change of 0.63 eV, where 0.5 was allowed and predicting no change gives 1.03", "least_change_taken_as_resolved": "0.65 eV"}}, "failed": {"barrier for electrons": "an error in a change of 1.63 eV, against a bar of 0.50 and 1.60 for predicting no change"}}, "known_limit": "Against 12 measured cases on GaN and SiC, ten of this method's conduction edges were within about 0.8 eV, as often high as low. MgO's was about 3 eV too low, and that of an oxide of Al and Ti 1.5 eV too high. So a change in the barrier for electrons between insulators was no better than predicting none. Where our DFT code holds a lanthanide's 4f shell in the core, it uses pslibrary's PAW files with an added f projector. That projector was set by agreement with VASP, so a repeat in VASP isn't wholly independent.", "caveats": ["The learned potential treated Dy as Y. DFT has Dy with its 4f shell in the core, so the edges leave out any 4f levels.", "By our own rule, a cell is partly crystallised if its cations' strongest Bragg peak is over half a perfect crystal's. Glassy ones have 0.15 to 0.4 of it, and some lie between.", "The hybrid's gaps of these glasses can miss those of real films by about 2 eV either way. Silica's is 9.9 eV against a measured 8.9 (Afanas'ev and Stesmans, 2000), and MgO's barriers on GaN are 2.3 eV for holes and 0.1 for electrons, against a measured 1.2 and 2.8 (Supardan and colleagues, 2019)."], "quench_ps": 13.8, "partly_crystallised": false, "strongest_bragg_peak_of_the_cations": 0.321, "barriers_ev": {"electrons": 0.284, "holes": 2.076}, "r2scan_gap_at_one_k_point_ev": 2.841, "largest_force_left_ev_angstrom": 0.113, "structure_from_learned_potential": {"lattice_angstrom": [[9.228, 5.328, 0.0], [-9.228, 5.328, 0.0], [0.0, 0.0, 46.394]], "sites_fractional": [["Si", 0.9993, 0.501, 0.5891], ["Si", 0.1648, 0.8342, 0.592], ["Si", 0.0004, 0.0021, 0.591], ["Si", 0.1664, 0.3353, 0.5894], ["Si", 0.3319, 0.6689, 0.5925], ["Si", 0.3325, 0.1699, 0.5898], ["Si", 0.5007, 0.5033, 0.5904], ["Si", 0.664, 0.8322, 0.5914], ["Si", 0.4986, 0.0003, 0.5904], ["Si", 0.668, 0.3369, 0.5903], ["Si", 0.8341, 0.6716, 0.5893], ["Si", 0.834, 0.1673, 0.5919], ["C", 0.1672, 0.6684, 0.5774], ["C", 0.3321, 0.0019, 0.5776], ["C", 0.167, 0.1688, 0.5766], ["C", 0.3343, 0.5039, 0.5775], ["C", 0.4983, 0.8334, 0.5778], ["C", 0.501, 0.336, 0.5771], ["C", 0.6652, 0.6682, 0.5766], ["C", 0.8308, 0.0001, 0.5778], ["C", 0.6675, 0.1687, 0.5778], ["C", 0.8326, 0.5018, 0.5766], ["C", 0.0014, 0.8361, 0.5769], ["C", 0.9983, 0.3327, 0.5769], ["Si", 0.1672, 0.6672, 0.5367], ["Si", 0.3326, 0.0, 0.5367], ["Si", 0.1666, 0.1667, 0.5362], ["Si", 0.3337, 0.5013, 0.5366], ["Si", 0.4995, 0.833, 0.5368], ["Si", 0.5002, 0.3338, 0.5363], ["Si", 0.6662, 0.6671, 0.5363], ["Si", 0.8325, 0.9999, 0.5369], ["Si", 0.667, 0.167, 0.5367], ["Si", 0.833, 0.5002, 0.5361], ["Si", 0.0005, 0.834, 0.5365], ["Si", 0.9994, 0.3327, 0.5363], ["C", 0.1667, 0.5, 0.523], ["C", 0.3333, 0.8333, 0.523], ["C", 0.1667, 1.0, 0.523], ["C", 0.3333, 0.3333, 0.523], ["C", 0.5, 0.6667, 0.523], ["C", 0.5, 0.1667, 0.523], ["C", 0.6667, 0.5, 0.523], ["C", 0.8333, 0.8333, 0.523], ["C", 0.6667, 1.0, 0.523], ["C", 0.8333, 0.3333, 0.523], ["C", 0.0, 0.6667, 0.523], ["C", 0.0, 0.1667, 0.523], ["Si", 0.1667, 0.5, 0.4821], ["Si", 0.3333, 0.8333, 0.4821], ["Si", 0.1667, 1.0, 0.4821], ["Si", 0.3333, 0.3333, 0.4821], ["Si", 0.5, 0.6667, 0.4821], ["Si", 0.5, 0.1667, 0.4821], ["Si", 0.6667, 0.5, 0.4821], ["Si", 0.8333, 0.8333, 0.4821], ["Si", 0.6667, 1.0, 0.4821], ["Si", 0.8333, 0.3333, 0.4821], ["Si", 0.0, 0.6667, 0.4821], ["Si", 0.0, 0.1667, 0.4821], ["C", 0.1667, 0.6667, 0.4685], ["C", 0.3333, 0.0, 0.4685], ["C", 0.1667, 0.1667, 0.4685], ["C", 0.3333, 0.5, 0.4685], ["C", 0.5, 0.8333, 0.4685], ["C", 0.5, 0.3333, 0.4685], ["C", 0.6667, 0.6667, 0.4685], ["C", 0.8333, 0.0, 0.4685], ["C", 0.6667, 0.1667, 0.4685], ["C", 0.8333, 0.5, 0.4685], ["C", 0.0, 0.8333, 0.4685], ["C", 0.0, 0.3333, 0.4685], ["Si", 0.1667, 0.6667, 0.4279], ["Si", 0.3333, 0.0, 0.4279], ["Si", 0.1667, 0.1667, 0.4279], ["Si", 0.3333, 0.5, 0.4279], ["Si", 0.5, 0.8333, 0.4279], ["Si", 0.5, 0.3333, 0.4279], ["Si", 0.6667, 0.6667, 0.4279], ["Si", 0.8333, 0.0, 0.4279], ["Si", 0.6667, 0.1667, 0.4279], ["Si", 0.8333, 0.5, 0.4279], ["Si", 0.0, 0.8333, 0.4279], ["Si", 0.0, 0.3333, 0.4279], ["C", 1.0, 0.5, 0.4144], ["C", 0.1667, 0.8333, 0.4144], ["C", 0.0, 0.0, 0.4144], ["C", 0.1667, 0.3333, 0.4144], ["C", 0.3333, 0.6667, 0.4144], ["C", 0.3333, 0.1667, 0.4144], ["C", 0.5, 0.5, 0.4144], ["C", 0.6667, 0.8333, 0.4144], ["C", 0.5, 1.0, 0.4144], ["C", 0.6667, 0.3333, 0.4144], ["C", 0.8333, 0.6667, 0.4144], ["C", 0.8333, 0.1667, 0.4144], ["Si", 1.0, 0.5, 0.3736], ["Si", 0.1667, 0.8333, 0.3736], ["Si", 0.0, 0.0, 0.3736], ["Si", 0.1667, 0.3333, 0.3736], ["Si", 0.3333, 0.6667, 0.3736], ["Si", 0.3333, 0.1667, 0.3736], ["Si", 0.5, 0.5, 0.3736], ["Si", 0.6667, 0.8333, 0.3736], ["Si", 0.5, 1.0, 0.3736], ["Si", 0.6667, 0.3333, 0.3736], ["Si", 0.8333, 0.6667, 0.3736], ["Si", 0.8333, 0.1667, 0.3736], ["C", 0.1667, 0.6667, 0.36], ["C", 0.3333, 0.0, 0.36], ["C", 0.1667, 0.1667, 0.36], ["C", 0.3333, 0.5, 0.36], ["C", 0.5, 0.8333, 0.36], ["C", 0.5, 0.3333, 0.36], ["C", 0.6667, 0.6667, 0.36], ["C", 0.8333, 0.0, 0.36], ["C", 0.6667, 0.1667, 0.36], ["C", 0.8333, 0.5, 0.36], ["C", 0.0, 0.8333, 0.36], ["C", 0.0, 0.3333, 0.36], ["H", 0.1667, 0.6667, 0.3369], ["H", 0.3333, 0.0, 0.3369], ["H", 0.1667, 0.1667, 0.3369], ["H", 0.3333, 0.5, 0.3369], ["H", 0.5, 0.8333, 0.3369], ["H", 0.5, 0.3333, 0.3369], ["H", 0.6667, 0.6667, 0.3369], ["H", 0.8333, 0.0, 0.3369], ["H", 0.6667, 0.1667, 0.3369], ["H", 0.8333, 0.5, 0.3369], ["H", 0.0, 0.8333, 0.3369], ["H", 0.0, 0.3333, 0.3369], ["Si", 0.0004, 0.5067, 0.0011], ["Si", 0.1689, 0.8359, 0.0013], ["Si", 0.0031, 0.006, 0.0007], ["Si", 0.1693, 0.3396, 0.0], ["Si", 0.3352, 0.6713, 0.0002], ["Si", 0.3367, 0.1693, 0.9995], ["Si", 0.5004, 0.5029, 0.9994], ["Si", 0.6709, 0.8414, 0.9976], ["Si", 0.5012, 0.0037, 0.9988], ["Si", 0.667, 0.3368, 0.9996], ["Si", 0.8352, 0.6736, 0.9984], ["Si", 0.8356, 0.1706, 0.0014], ["C", 0.1684, 0.6693, 0.0142], ["C", 0.3366, 0.004, 0.0136], ["C", 0.1709, 0.1725, 0.0129], ["C", 0.3354, 0.5039, 0.0135], ["C", 0.5036, 0.8387, 0.0124], ["C", 0.5007, 0.3368, 0.0134], ["C", 0.6673, 0.6719, 0.0118], ["C", 0.8347, 0.0034, 0.0138], ["C", 0.6672, 0.1694, 0.0131], ["C", 0.8328, 0.5052, 0.013], ["C", 0.0014, 0.837, 0.0136], ["C", 0.0019, 0.3381, 0.0138], ["Si", 0.167, 0.667, 0.0546], ["Si", 0.3344, 0.001, 0.0542], ["Si", 0.1677, 0.1678, 0.054], ["Si", 0.3338, 0.5005, 0.0542], ["Si", 0.5011, 0.8345, 0.0537], ["Si", 0.5, 0.3339, 0.0541], ["Si", 0.6667, 0.6678, 0.0534], ["Si", 0.833, 0.9999, 0.0543], ["Si", 0.6662, 0.1668, 0.0541], ["Si", 0.8329, 0.5012, 0.054], ["Si", 0.9998, 0.8336, 0.0542], ["Si", 0.0005, 0.3341, 0.0544], ["C", 0.1667, 0.5, 0.0677], ["C", 0.3333, 0.8333, 0.0677], ["C", 0.1667, 1.0, 0.0677], ["C", 0.3333, 0.3333, 0.0677], ["C", 0.5, 0.6667, 0.0677], ["C", 0.5, 0.1667, 0.0677], ["C", 0.6667, 0.5, 0.0677], ["C", 0.8333, 0.8333, 0.0677], ["C", 0.6667, 1.0, 0.0677], ["C", 0.8333, 0.3333, 0.0677], ["C", 0.0, 0.6667, 0.0677], ["C", 0.0, 0.1667, 0.0677], ["Si", 0.1667, 0.5, 0.1085], ["Si", 0.3333, 0.8333, 0.1085], ["Si", 0.1667, 1.0, 0.1085], ["Si", 0.3333, 0.3333, 0.1085], ["Si", 0.5, 0.6667, 0.1085], ["Si", 0.5, 0.1667, 0.1085], ["Si", 0.6667, 0.5, 0.1085], ["Si", 0.8333, 0.8333, 0.1085], ["Si", 0.6667, 1.0, 0.1085], ["Si", 0.8333, 0.3333, 0.1085], ["Si", 0.0, 0.6667, 0.1085], ["Si", 0.0, 0.1667, 0.1085], ["C", 0.1667, 0.6667, 0.1221], ["C", 0.3333, 0.0, 0.1221], ["C", 0.1667, 0.1667, 0.1221], ["C", 0.3333, 0.5, 0.1221], ["C", 0.5, 0.8333, 0.1221], ["C", 0.5, 0.3333, 0.1221], ["C", 0.6667, 0.6667, 0.1221], ["C", 0.8333, 0.0, 0.1221], ["C", 0.6667, 0.1667, 0.1221], ["C", 0.8333, 0.5, 0.1221], ["C", 0.0, 0.8333, 0.1221], ["C", 0.0, 0.3333, 0.1221], ["Si", 0.1667, 0.6667, 0.1628], ["Si", 0.3333, 0.0, 0.1628], ["Si", 0.1667, 0.1667, 0.1628], ["Si", 0.3333, 0.5, 0.1628], ["Si", 0.5, 0.8333, 0.1628], ["Si", 0.5, 0.3333, 0.1628], ["Si", 0.6667, 0.6667, 0.1628], ["Si", 0.8333, 0.0, 0.1628], ["Si", 0.6667, 0.1667, 0.1628], ["Si", 0.8333, 0.5, 0.1628], ["Si", 0.0, 0.8333, 0.1628], ["Si", 0.0, 0.3333, 0.1628], ["C", 1.0, 0.5, 0.1763], ["C", 0.1667, 0.8333, 0.1763], ["C", 0.0, 0.0, 0.1763], ["C", 0.1667, 0.3333, 0.1763], ["C", 0.3333, 0.6667, 0.1763], ["C", 0.3333, 0.1667, 0.1763], ["C", 0.5, 0.5, 0.1763], ["C", 0.6667, 0.8333, 0.1763], ["C", 0.5, 1.0, 0.1763], ["C", 0.6667, 0.3333, 0.1763], ["C", 0.8333, 0.6667, 0.1763], ["C", 0.8333, 0.1667, 0.1763], ["Si", 1.0, 0.5, 0.2171], ["Si", 0.1667, 0.8333, 0.2171], ["Si", 0.0, 0.0, 0.2171], ["Si", 0.1667, 0.3333, 0.2171], ["Si", 0.3333, 0.6667, 0.2171], ["Si", 0.3333, 0.1667, 0.2171], ["Si", 0.5, 0.5, 0.2171], ["Si", 0.6667, 0.8333, 0.2171], ["Si", 0.5, 1.0, 0.2171], ["Si", 0.6667, 0.3333, 0.2171], ["Si", 0.8333, 0.6667, 0.2171], ["Si", 0.8333, 0.1667, 0.2171], ["C", 0.1667, 0.6667, 0.2307], ["C", 0.3333, 0.0, 0.2307], ["C", 0.1667, 0.1667, 0.2307], ["C", 0.3333, 0.5, 0.2307], ["C", 0.5, 0.8333, 0.2307], ["C", 0.5, 0.3333, 0.2307], ["C", 0.6667, 0.6667, 0.2307], ["C", 0.8333, 0.0, 0.2307], ["C", 0.6667, 0.1667, 0.2307], ["C", 0.8333, 0.5, 0.2307], ["C", 0.0, 0.8333, 0.2307], ["C", 0.0, 0.3333, 0.2307], ["H", 0.1667, 0.6667, 0.2537], ["H", 0.3333, 0.0, 0.2537], ["H", 0.1667, 0.1667, 0.2537], ["H", 0.3333, 0.5, 0.2537], ["H", 0.5, 0.8333, 0.2537], ["H", 0.5, 0.3333, 0.2537], ["H", 0.6667, 0.6667, 0.2537], ["H", 0.8333, 0.0, 0.2537], ["H", 0.6667, 0.1667, 0.2537], ["H", 0.8333, 0.5, 0.2537], ["H", 0.0, 0.8333, 0.2537], ["H", 0.0, 0.3333, 0.2537], ["O", 0.838, 0.6933, 0.9633], ["O", 0.3312, 0.6726, 0.6284], ["O", 0.3299, 0.7484, 0.6875], ["O", 0.4795, 0.0074, 0.7381], ["O", 0.1543, 0.4771, 0.9124], ["Zr", 0.3127, 0.2767, 0.877], ["O", 0.9838, 0.5756, 0.8831], ["O", 0.6292, 0.6464, 0.6803], ["O", 0.5122, 0.3577, 0.6755], ["O", 0.3554, 0.3702, 0.9161], ["Zr", 0.6968, 0.543, 0.6546], ["O", 0.1068, 0.1016, 0.7399], ["Zr", 0.3308, 0.7255, 0.814], ["O", 0.1822, 0.2261, 0.685], ["O", 0.5026, 0.0054, 0.9624], ["O", 0.3622, 0.0697, 0.6858], ["O", 0.9958, 0.5073, 0.9656], ["O", 0.8349, 0.0021, 0.9131], ["Zr", 0.7899, 0.3755, 0.885], ["O", 0.1761, 0.3393, 0.6245], ["O", 0.0008, 0.0113, 0.9658], ["O", 0.6703, 0.4325, 0.9073], ["O", 0.6641, 0.2041, 0.6766], ["O", 0.7133, 0.5617, 0.8085], ["O", 0.4186, 0.3756, 0.7954], ["Zr", 0.283, 0.7816, 0.7287], ["O", 0.6507, 0.2648, 0.8521], ["Zr", 0.8578, 0.3451, 0.6555], ["O", 0.489, 0.4924, 0.9634], ["O", 0.3097, 0.4159, 0.7378], ["Zr", 0.8771, 0.9721, 0.871], ["O", 0.9607, 0.9253, 0.6867], ["Zr", 0.1456, 0.3827, 0.7094], ["O", 0.7423, 0.3355, 0.7334], ["O", 0.3546, 0.5068, 0.6819], ["O", 0.689, 0.8646, 0.9617], ["O", 0.2709, 0.8532, 0.9017], ["O", 0.1816, 0.8376, 0.9667], ["Zr", 0.2875, 0.24, 0.7667], ["O", 0.3442, 0.1878, 0.626], ["O", 0.1104, 0.166, 0.7952], ["O", 0.5011, 0.4996, 0.6264], ["Zr", 0.1441, 0.0229, 0.7039], ["O", 0.9251, 0.3429, 0.8533], ["Dy", 0.9257, 0.1067, 0.7657], ["Zr", 0.1451, 0.0404, 0.8252], ["O", 0.823, 0.6707, 0.624], ["O", 0.8813, 0.8005, 0.8914], ["O", 0.4946, 0.005, 0.6256], ["O", 0.0007, 0.009, 0.6252], ["Zr", 0.7787, 0.2204, 0.8209], ["O", 0.9645, 0.2639, 0.731], ["O", 0.6553, 0.8224, 0.6269], ["Zr", 0.0694, 0.794, 0.8862], ["Zr", 0.4897, 0.4708, 0.7129], ["Zr", 0.5529, 0.3699, 0.823], ["O", 0.166, 0.3532, 0.9643], ["O", 0.5702, 0.0225, 0.9014], ["Zr", 0.001, 0.3616, 0.9421], ["O", 0.9927, 0.4949, 0.6242], ["O", 0.1374, 0.5557, 0.7313], ["O", 0.1679, 0.8862, 0.8495], ["Dy", 0.1406, 0.6662, 0.6564], ["O", 0.6136, 0.2381, 0.7973], ["O", 0.9251, 0.9143, 0.8291], ["O", 0.6688, 0.3401, 0.6268], ["O", 0.7877, 0.0584, 0.8417], ["O", 0.4377, 0.267, 0.7326], ["O", 0.6944, 0.031, 0.7901], ["O", 0.6793, 0.8015, 0.8574], ["O", 0.347, 0.1642, 0.9637], ["Zr", 0.4975, 0.7338, 0.6633], ["O", 0.3578, 0.1751, 0.8435], ["Zr", 0.8865, 0.8621, 0.9371], ["O", 0.6419, 0.5822, 0.7402], ["O", 0.4925, 0.6705, 0.9067], ["Zr", 0.4707, 0.0324, 0.7834], ["Zr", 0.7113, 0.8737, 0.8143], ["O", 0.8277, 0.2629, 0.9146], ["Zr", 0.7835, 0.6582, 0.7715], ["O", 0.6348, 0.9116, 0.6792], ["Dy", 0.4227, 0.0141, 0.8681], ["Zr", 0.1282, 0.5087, 0.8625], ["Zr", 0.2996, 0.9768, 0.9367], ["Zr", 0.484, 0.6327, 0.8651], ["O", 0.6546, 0.3333, 0.9647], ["O", 0.0473, 0.4176, 0.675], ["O", 0.3373, 0.7067, 0.8594], ["Zr", 0.6817, 0.0356, 0.9342], ["O", 0.446, 0.9464, 0.8232], ["O", 0.1648, 0.827, 0.6267], ["O", 0.1025, 0.1147, 0.8651], ["O", 0.1524, 0.8455, 0.7194], ["O", 0.3395, 0.6692, 0.9652], ["O", 0.3331, 0.801, 0.7732], ["Dy", 0.8415, 0.9782, 0.6565], ["Zr", 0.484, 0.1459, 0.6513], ["O", 0.8378, 0.1752, 0.6279], ["O", 0.8111, 0.8603, 0.7763], ["Zr", 0.3134, 0.341, 0.6523], ["O", 0.8399, 0.1775, 0.9657], ["O", 0.1367, 0.5642, 0.821], ["Zr", 0.5594, 0.189, 0.7156], ["O", 0.3966, 0.1586, 0.905], ["O", 0.8605, 0.5247, 0.6709], ["O", 0.0972, 0.929, 0.9218], ["O", 0.9158, 0.3084, 0.7868], ["O", 0.5032, 0.6983, 0.8143], ["Zr", 0.9334, 0.4328, 0.7526], ["O", 0.9374, 0.6156, 0.763], ["Zr", 0.5142, 0.339, 0.936], ["O", 0.298, 0.0662, 0.7866], ["O", 0.51, 0.4527, 0.8594], ["O", 0.2618, 0.4275, 0.8622], ["Zr", 0.3502, 0.5429, 0.9349]]}, "structure_after_r2scan": {"lattice_angstrom": [[9.228, 5.328, 0.0], [-9.228, 5.328, 0.0], [0.0, 0.0, 46.394]], "sites_fractional": [["Si", 0.9993, 0.4994, 0.5898], ["Si", 0.1642, 0.8318, 0.5924], ["Si", 0.9998, 0.9999, 0.5913], ["Si", 0.1654, 0.3331, 0.5895], ["Si", 0.3311, 0.6665, 0.5929], ["Si", 0.3316, 0.1661, 0.5893], ["Si", 0.4987, 0.4999, 0.5907], ["Si", 0.6628, 0.8289, 0.5913], ["Si", 0.4986, 0.9974, 0.5899], ["Si", 0.6671, 0.334, 0.5901], ["Si", 0.8329, 0.6686, 0.5898], ["Si", 0.8329, 0.165, 0.5914], ["C", 0.1665, 0.6664, 0.5779], ["C", 0.3314, 0.9987, 0.5775], ["C", 0.1661, 0.1665, 0.5767], ["C", 0.3332, 0.5016, 0.5777], ["C", 0.4977, 0.8307, 0.5778], ["C", 0.5, 0.3336, 0.5772], ["C", 0.6643, 0.6651, 0.5769], ["C", 0.8303, 0.9977, 0.578], ["C", 0.6667, 0.1665, 0.5776], ["C", 0.8326, 0.5001, 0.577], ["C", 0.0004, 0.8338, 0.5774], ["C", 0.998, 0.3316, 0.5771], ["Si", 0.167, 0.6669, 0.5369], ["Si", 0.3323, 0.9993, 0.5366], ["Si", 0.1664, 0.1663, 0.5363], ["Si", 0.3336, 0.501, 0.5367], ["Si", 0.4993, 0.8323, 0.5368], ["Si", 0.5002, 0.3337, 0.5363], ["Si", 0.6659, 0.6665, 0.5364], ["Si", 0.8324, 0.9994, 0.5369], ["Si", 0.667, 0.1667, 0.5366], ["Si", 0.8331, 0.5, 0.5363], ["Si", 0.0004, 0.8335, 0.5367], ["Si", 0.9994, 0.3327, 0.5364], ["C", 0.1667, 0.5, 0.523], ["C", 0.3333, 0.8333, 0.523], ["C", 0.1667, 1.0, 0.523], ["C", 0.3333, 0.3333, 0.523], ["C", 0.5, 0.6667, 0.523], ["C", 0.5, 0.1667, 0.523], ["C", 0.6667, 0.5, 0.523], ["C", 0.8333, 0.8333, 0.523], ["C", 0.6667, 1.0, 0.523], ["C", 0.8333, 0.3333, 0.523], ["C", 0.0, 0.6667, 0.523], ["C", 0.0, 0.1667, 0.523], ["Si", 0.1667, 0.5, 0.4821], ["Si", 0.3333, 0.8333, 0.4821], ["Si", 0.1667, 1.0, 0.4821], ["Si", 0.3333, 0.3333, 0.4821], ["Si", 0.5, 0.6667, 0.4821], ["Si", 0.5, 0.1667, 0.4821], ["Si", 0.6667, 0.5, 0.4821], ["Si", 0.8333, 0.8333, 0.4821], ["Si", 0.6667, 1.0, 0.4821], ["Si", 0.8333, 0.3333, 0.4821], ["Si", 0.0, 0.6667, 0.4821], ["Si", 0.0, 0.1667, 0.4821], ["C", 0.1667, 0.6667, 0.4685], ["C", 0.3333, 0.0, 0.4685], ["C", 0.1667, 0.1667, 0.4685], ["C", 0.3333, 0.5, 0.4685], ["C", 0.5, 0.8333, 0.4685], ["C", 0.5, 0.3333, 0.4685], ["C", 0.6667, 0.6667, 0.4685], ["C", 0.8333, 0.0, 0.4685], ["C", 0.6667, 0.1667, 0.4685], ["C", 0.8333, 0.5, 0.4685], ["C", 0.0, 0.8333, 0.4685], ["C", 0.0, 0.3333, 0.4685], ["Si", 0.1667, 0.6667, 0.4279], ["Si", 0.3333, 0.0, 0.4279], ["Si", 0.1667, 0.1667, 0.4279], ["Si", 0.3333, 0.5, 0.4279], ["Si", 0.5, 0.8333, 0.4279], ["Si", 0.5, 0.3333, 0.4279], ["Si", 0.6667, 0.6667, 0.4279], ["Si", 0.8333, 0.0, 0.4279], ["Si", 0.6667, 0.1667, 0.4279], ["Si", 0.8333, 0.5, 0.4279], ["Si", 0.0, 0.8333, 0.4279], ["Si", 0.0, 0.3333, 0.4279], ["C", 1.0, 0.5, 0.4144], ["C", 0.1667, 0.8333, 0.4144], ["C", 0.0, 0.0, 0.4144], ["C", 0.1667, 0.3333, 0.4144], ["C", 0.3333, 0.6667, 0.4144], ["C", 0.3333, 0.1667, 0.4144], ["C", 0.5, 0.5, 0.4144], ["C", 0.6667, 0.8333, 0.4144], ["C", 0.5, 1.0, 0.4144], ["C", 0.6667, 0.3333, 0.4144], ["C", 0.8333, 0.6667, 0.4144], ["C", 0.8333, 0.1667, 0.4144], ["Si", 1.0, 0.5, 0.3736], ["Si", 0.1667, 0.8333, 0.3736], ["Si", 0.0, 0.0, 0.3736], ["Si", 0.1667, 0.3333, 0.3736], ["Si", 0.3333, 0.6667, 0.3736], ["Si", 0.3333, 0.1667, 0.3736], ["Si", 0.5, 0.5, 0.3736], ["Si", 0.6667, 0.8333, 0.3736], ["Si", 0.5, 1.0, 0.3736], ["Si", 0.6667, 0.3333, 0.3736], ["Si", 0.8333, 0.6667, 0.3736], ["Si", 0.8333, 0.1667, 0.3736], ["C", 0.1667, 0.6667, 0.36], ["C", 0.3333, 0.0, 0.36], ["C", 0.1667, 0.1667, 0.36], ["C", 0.3333, 0.5, 0.36], ["C", 0.5, 0.8333, 0.36], ["C", 0.5, 0.3333, 0.36], ["C", 0.6667, 0.6667, 0.36], ["C", 0.8333, 0.0, 0.36], ["C", 0.6667, 0.1667, 0.36], ["C", 0.8333, 0.5, 0.36], ["C", 0.0, 0.8333, 0.36], ["C", 0.0, 0.3333, 0.36], ["H", 0.1667, 0.6667, 0.3369], ["H", 0.3333, 0.0, 0.3369], ["H", 0.1667, 0.1667, 0.3369], ["H", 0.3333, 0.5, 0.3369], ["H", 0.5, 0.8333, 0.3369], ["H", 0.5, 0.3333, 0.3369], ["H", 0.6667, 0.6667, 0.3369], ["H", 0.8333, 0.0, 0.3369], ["H", 0.6667, 0.1667, 0.3369], ["H", 0.8333, 0.5, 0.3369], ["H", 0.0, 0.8333, 0.3369], ["H", 0.0, 0.3333, 0.3369], ["Si", 0.9994, 0.5026, 0.001], ["Si", 0.169, 0.8321, 0.0012], ["Si", 0.002, 0.0018, 0.0005], ["Si", 0.1677, 0.335, 0.0002], ["Si", 0.3347, 0.6668, 0.9998], ["Si", 0.3355, 0.1632, 0.9994], ["Si", 0.4988, 0.4976, 0.9994], ["Si", 0.6694, 0.8365, 0.9982], ["Si", 0.5006, 0.9993, 0.9995], ["Si", 0.6663, 0.3334, 0.9999], ["Si", 0.8344, 0.6691, 0.999], ["Si", 0.8338, 0.1658, 0.0018], ["C", 0.1679, 0.6654, 0.014], ["C", 0.3357, 0.9998, 0.0139], ["C", 0.17, 0.1684, 0.0126], ["C", 0.3345, 0.5, 0.0134], ["C", 0.502, 0.834, 0.0127], ["C", 0.4993, 0.3324, 0.0134], ["C", 0.6659, 0.6671, 0.0119], ["C", 0.8343, 0.9997, 0.0139], ["C", 0.6666, 0.1664, 0.0134], ["C", 0.8325, 0.5016, 0.0131], ["C", 0.0014, 0.8338, 0.0135], ["C", 0.0005, 0.3342, 0.0138], ["Si", 0.1669, 0.6663, 0.0544], ["Si", 0.3341, 0.0003, 0.0543], ["Si", 0.1677, 0.1672, 0.0539], ["Si", 0.3336, 0.4999, 0.0541], ["Si", 0.5006, 0.8335, 0.0538], ["Si", 0.4995, 0.3331, 0.054], ["Si", 0.6663, 0.6669, 0.0535], ["Si", 0.833, 0.9994, 0.0543], ["Si", 0.6661, 0.1664, 0.0542], ["Si", 0.8329, 0.5006, 0.054], ["Si", 0.9999, 0.8332, 0.0541], ["Si", 0.0002, 0.3336, 0.0544], ["C", 0.1667, 0.5, 0.0677], ["C", 0.3333, 0.8333, 0.0677], ["C", 0.1667, 1.0, 0.0677], ["C", 0.3333, 0.3333, 0.0677], ["C", 0.5, 0.6667, 0.0677], ["C", 0.5, 0.1667, 0.0677], ["C", 0.6667, 0.5, 0.0677], ["C", 0.8333, 0.8333, 0.0677], ["C", 0.6667, 1.0, 0.0677], ["C", 0.8333, 0.3333, 0.0677], ["C", 0.0, 0.6667, 0.0677], ["C", 0.0, 0.1667, 0.0677], ["Si", 0.1667, 0.5, 0.1085], ["Si", 0.3333, 0.8333, 0.1085], ["Si", 0.1667, 1.0, 0.1085], ["Si", 0.3333, 0.3333, 0.1085], ["Si", 0.5, 0.6667, 0.1085], ["Si", 0.5, 0.1667, 0.1085], ["Si", 0.6667, 0.5, 0.1085], ["Si", 0.8333, 0.8333, 0.1085], ["Si", 0.6667, 1.0, 0.1085], ["Si", 0.8333, 0.3333, 0.1085], ["Si", 0.0, 0.6667, 0.1085], ["Si", 0.0, 0.1667, 0.1085], ["C", 0.1667, 0.6667, 0.1221], ["C", 0.3333, 0.0, 0.1221], ["C", 0.1667, 0.1667, 0.1221], ["C", 0.3333, 0.5, 0.1221], ["C", 0.5, 0.8333, 0.1221], ["C", 0.5, 0.3333, 0.1221], ["C", 0.6667, 0.6667, 0.1221], ["C", 0.8333, 0.0, 0.1221], ["C", 0.6667, 0.1667, 0.1221], ["C", 0.8333, 0.5, 0.1221], ["C", 0.0, 0.8333, 0.1221], ["C", 0.0, 0.3333, 0.1221], ["Si", 0.1667, 0.6667, 0.1628], ["Si", 0.3333, 0.0, 0.1628], ["Si", 0.1667, 0.1667, 0.1628], ["Si", 0.3333, 0.5, 0.1628], ["Si", 0.5, 0.8333, 0.1628], ["Si", 0.5, 0.3333, 0.1628], ["Si", 0.6667, 0.6667, 0.1628], ["Si", 0.8333, 0.0, 0.1628], ["Si", 0.6667, 0.1667, 0.1628], ["Si", 0.8333, 0.5, 0.1628], ["Si", 0.0, 0.8333, 0.1628], ["Si", 0.0, 0.3333, 0.1628], ["C", 1.0, 0.5, 0.1763], ["C", 0.1667, 0.8333, 0.1763], ["C", 0.0, 0.0, 0.1763], ["C", 0.1667, 0.3333, 0.1763], ["C", 0.3333, 0.6667, 0.1763], ["C", 0.3333, 0.1667, 0.1763], ["C", 0.5, 0.5, 0.1763], ["C", 0.6667, 0.8333, 0.1763], ["C", 0.5, 1.0, 0.1763], ["C", 0.6667, 0.3333, 0.1763], ["C", 0.8333, 0.6667, 0.1763], ["C", 0.8333, 0.1667, 0.1763], ["Si", 1.0, 0.5, 0.2171], ["Si", 0.1667, 0.8333, 0.2171], ["Si", 0.0, 0.0, 0.2171], ["Si", 0.1667, 0.3333, 0.2171], ["Si", 0.3333, 0.6667, 0.2171], ["Si", 0.3333, 0.1667, 0.2171], ["Si", 0.5, 0.5, 0.2171], ["Si", 0.6667, 0.8333, 0.2171], ["Si", 0.5, 1.0, 0.2171], ["Si", 0.6667, 0.3333, 0.2171], ["Si", 0.8333, 0.6667, 0.2171], ["Si", 0.8333, 0.1667, 0.2171], ["C", 0.1667, 0.6667, 0.2307], ["C", 0.3333, 0.0, 0.2307], ["C", 0.1667, 0.1667, 0.2307], ["C", 0.3333, 0.5, 0.2307], ["C", 0.5, 0.8333, 0.2307], ["C", 0.5, 0.3333, 0.2307], ["C", 0.6667, 0.6667, 0.2307], ["C", 0.8333, 0.0, 0.2307], ["C", 0.6667, 0.1667, 0.2307], ["C", 0.8333, 0.5, 0.2307], ["C", 0.0, 0.8333, 0.2307], ["C", 0.0, 0.3333, 0.2307], ["H", 0.1667, 0.6667, 0.2537], ["H", 0.3333, 0.0, 0.2537], ["H", 0.1667, 0.1667, 0.2537], ["H", 0.3333, 0.5, 0.2537], ["H", 0.5, 0.8333, 0.2537], ["H", 0.5, 0.3333, 0.2537], ["H", 0.6667, 0.6667, 0.2537], ["H", 0.8333, 0.0, 0.2537], ["H", 0.6667, 0.1667, 0.2537], ["H", 0.8333, 0.5, 0.2537], ["H", 0.0, 0.8333, 0.2537], ["H", 0.0, 0.3333, 0.2537], ["O", 0.8372, 0.6846, 0.9637], ["O", 0.3295, 0.6685, 0.6289], ["O", 0.3263, 0.7163, 0.6886], ["O", 0.458, 0.9659, 0.7371], ["O", 0.1493, 0.4604, 0.9124], ["Zr", 0.3006, 0.2425, 0.8779], ["O", 0.9708, 0.5419, 0.8828], ["O", 0.6192, 0.6238, 0.6817], ["O", 0.506, 0.3385, 0.6744], ["O", 0.349, 0.3523, 0.9159], ["Zr", 0.6929, 0.5322, 0.6543], ["O", 0.1, 0.0496, 0.7389], ["Zr", 0.3154, 0.6851, 0.8131], ["O", 0.1736, 0.1987, 0.6839], ["O", 0.5035, 0.9983, 0.9633], ["O", 0.36, 0.0473, 0.6846], ["O", 0.9939, 0.4997, 0.9654], ["O", 0.8234, 0.9759, 0.9122], ["Zr", 0.7758, 0.3427, 0.8846], ["O", 0.1726, 0.3348, 0.6247], ["O", 0.0001, 0.0049, 0.9655], ["O", 0.6583, 0.4006, 0.9067], ["O", 0.6624, 0.1896, 0.6761], ["O", 0.7013, 0.5183, 0.8087], ["O", 0.4034, 0.3308, 0.7951], ["Zr", 0.2657, 0.7478, 0.7274], ["O", 0.6337, 0.2221, 0.8524], ["Zr", 0.8555, 0.3378, 0.6551], ["O", 0.4843, 0.4808, 0.9634], ["O", 0.3023, 0.3762, 0.7374], ["Zr", 0.8645, 0.9357, 0.8707], ["O", 0.9415, 0.9036, 0.685], ["Zr", 0.1434, 0.3605, 0.7086], ["O", 0.7349, 0.2831, 0.7353], ["O", 0.3457, 0.4793, 0.6825], ["O", 0.6852, 0.8561, 0.9625], ["O", 0.2633, 0.8234, 0.9016], ["O", 0.1856, 0.8319, 0.9668], ["Zr", 0.2798, 0.2002, 0.7649], ["O", 0.3418, 0.1781, 0.6257], ["O", 0.1009, 0.1256, 0.7934], ["O", 0.4959, 0.4934, 0.627], ["Zr", 0.1286, 0.989, 0.7002], ["O", 0.9102, 0.3057, 0.8529], ["Dy", 0.916, 0.0611, 0.7649], ["Zr", 0.1345, 0.0066, 0.8253], ["O", 0.8213, 0.6652, 0.6247], ["O", 0.876, 0.7743, 0.8922], ["O", 0.4971, 0.9995, 0.6252], ["O", 0.0006, 0.0075, 0.6256], ["Zr", 0.7655, 0.179, 0.821], ["O", 0.9699, 0.2294, 0.7319], ["O", 0.6541, 0.8162, 0.627], ["Zr", 0.0613, 0.7623, 0.8872], ["Zr", 0.4839, 0.4397, 0.7123], ["Zr", 0.5377, 0.3273, 0.8229], ["O", 0.1622, 0.3463, 0.9644], ["O", 0.5485, 0.0023, 0.905], ["Zr", 0.996, 0.3514, 0.9424], ["O", 0.995, 0.4941, 0.6251], ["O", 0.1316, 0.5225, 0.7323], ["O", 0.1552, 0.8523, 0.8499], ["Dy", 0.1365, 0.6661, 0.6578], ["O", 0.6014, 0.1963, 0.7976], ["O", 0.9149, 0.8824, 0.8288], ["O", 0.6674, 0.3348, 0.6268], ["O", 0.7644, 0.0143, 0.8422], ["O", 0.4391, 0.2361, 0.7323], ["O", 0.6814, 0.9877, 0.7895], ["O", 0.6694, 0.7589, 0.8568], ["O", 0.3469, 0.1516, 0.9636], ["Zr", 0.4931, 0.7134, 0.6632], ["O", 0.3444, 0.1381, 0.8439], ["Zr", 0.8925, 0.851, 0.9373], ["O", 0.6366, 0.541, 0.7403], ["O", 0.4848, 0.6466, 0.9054], ["Zr", 0.459, 0.9913, 0.7829], ["Zr", 0.6972, 0.8313, 0.8139], ["O", 0.8229, 0.2403, 0.9146], ["Zr", 0.7759, 0.6152, 0.7718], ["O", 0.6261, 0.891, 0.6799], ["Dy", 0.4115, 0.982, 0.8676], ["Zr", 0.1143, 0.4732, 0.8623], ["Zr", 0.3093, 0.9582, 0.9358], ["Zr", 0.4697, 0.5955, 0.8644], ["O", 0.6544, 0.3302, 0.965], ["O", 0.0361, 0.3954, 0.6763], ["O", 0.3219, 0.6688, 0.8587], ["Zr", 0.6815, 0.0206, 0.9351], ["O", 0.43, 0.9057, 0.8229], ["O", 0.1656, 0.8252, 0.6274], ["O", 0.0901, 0.0816, 0.8649], ["O", 0.1339, 0.7967, 0.7085], ["O", 0.34, 0.6603, 0.9648], ["O", 0.3169, 0.7624, 0.7726], ["Dy", 0.8339, 0.9754, 0.6553], ["Zr", 0.4824, 0.1365, 0.6507], ["O", 0.835, 0.1702, 0.6274], ["O", 0.7991, 0.8154, 0.7766], ["Zr", 0.3045, 0.3225, 0.6514], ["O", 0.8359, 0.1682, 0.966], ["O", 0.1218, 0.5252, 0.8205], ["Zr", 0.5524, 0.1507, 0.7151], ["O", 0.3832, 0.1339, 0.9051], ["O", 0.854, 0.5133, 0.6717], ["O", 0.096, 0.9054, 0.9217], ["O", 0.9062, 0.2615, 0.7872], ["O", 0.4883, 0.6572, 0.8145], ["Zr", 0.9275, 0.3888, 0.7536], ["O", 0.9304, 0.5721, 0.7639], ["Zr", 0.5063, 0.3233, 0.9369], ["O", 0.2895, 0.0274, 0.7863], ["O", 0.4945, 0.4139, 0.8589], ["O", 0.2462, 0.3912, 0.8627], ["Zr", 0.3443, 0.5275, 0.9349]]}, "definitions": "The barrier for holes is the channel's valence edge less the insulator's, and that for electrons is the insulator's conduction edge less the channel's. By our own rule, the glass's valence edge passes over one filled level for every 20 anions, which in oxides usually puts it 0.2 to 0.7 eV under the highest, and with nitrogen can put it further. Its conduction edge passes over up to as many empty levels that are spread over fewer than ten atoms.", "run_times": ["r²SCAN and HSE06 on the channel's crystal in our DFT code (8 atoms): 8 s on 16 vCPUs (Intel Xeon).", "melt, quench and vibrations of the glass with PET-MAD, 6 runs (103 atoms): 957 to 1,817 s each on 4 vCPUs (AMD EPYC, Intel Xeon).", "r²SCAN relaxation of the glass in our DFT code, 6 runs (103 atoms): 109 to 394 s each on 16 vCPUs (AMD EPYC, Intel Xeon).", "levels of the glass in our DFT code, once with HSE06 and twice with dielectric-dependent PBE0, 6 runs (103 atoms): 258 to 409 s each on 16 vCPUs (AMD EPYC, Intel Xeon).", "melt and quench of the insulator on the channel with PET-MAD, 10 runs (283 atoms): 1,146 to 1,542 s each on 16 vCPUs (AMD EPYC).", "r²SCAN relaxation of the stack in our DFT code, 10 runs (379 atoms): 193 to 1,032 s each on 16 vCPUs (AMD EPYC, Intel Xeon)."]}